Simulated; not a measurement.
{"fragment": "NH2NH", "formula": "H3N2", "covered_by": "I*, 6 in the cell, or 5.4 a nm²", "face": "Mo(321)", "about": "Part of a network of reactions for the thermal atomic layer deposition of Mo on itself. The slab was cut from the crystal at rev-vdW-DF2's lattice (a = 3.149 Å), and is 8.2 Å thick, with its lowest 45% of atoms held. It has narrow (110) terraces, between close-packed steps. In rev-vdW-DF2's tests of this slab with Cl, CO and an adatom, a finer k-mesh than the energies' moved an energy of adsorption by up to 0.02 eV (0.9%), a wider cell (where the site was the same) by 0.010 eV (0.5%), and more held layers by 0.007 eV (0.4%), where the percentages are of those energies' mean size.", "method": "Plane-wave PAW DFT in our DFT code. rev-vdW-DF2 made the structures and vibrations, from starts that learned potentials proposed, and r²SCAN+rVV10, optB88-vdW and RPBE are single points on those structures. optB88-vdW is close kin to rev-vdW-DF2, so their agreement shows little. RPBE has no dispersion, so it binds large fragments too weakly, to the slab and to each other. A star marks what is adsorbed. Energies are electronic, with no zero-point energy unless they say so. PET-MAD ran with D3 dispersion. The slab is Mo66, with its lowest 30 atoms held, in a cell of 1.11 nm² by 25 Å, with a dipole correction. Its k-mesh is 2×2 shifted for structures and 3×3 for energies, which are extrapolated from a Gaussian smearing of 0.2 eV. Each energy had a search for lower electronic states. rev-vdW-DF2's also tested for a magnet, and the other methods have spin only where it found one. In a bond or a structure the slab's atoms are marked (s) and the layer's (l), and z is from the slab's highest atom under the layer alone. Atoms count as bonded within 1.22 times the sum of their covalent radii plus 0.1 Å, and hollows of different stacking aren't told apart. Wavenumbers are with the slab held still, so by the reduced mass the stretch of a bond to one of its atoms is too low, by up to about half where that atom is much the lighter. The layer is held still too, so the stretch of a heavy atom's bond to one of its light atoms can be several times too low. The layer's copies are spectators, and whatever the equation names is added to them. Every structure has that same count, which stay whole on the slab but are arranged anew, and its energy is taken against the layer alone, as its own search arranged it, which needn't be the lowest way. What is added can squeeze the spectators into the rest of a small cell, which can cost more than on a wide face at this coverage. Only a metal atom that is added, bare or in a complex, may bond to spectators, and not if one of its ligands is their like. Any other bond to one counts as another species, and so as another step. Whether such a layer would form, or last at a process's temperature, isn't tested here.", "the_layer_alone_in_rev-vdW-DF2": {"copies_by_their_bonds": {"I to 3 Mo": 3, "I to 2 Mo": 3}}, "known_errors": ["Against 9 binding energies of H, O and small molecules on Ru, Rh and Ir, derived from measurements, the mean absolute error was 0.33 eV (29% of the mean size) in rev-vdW-DF2, 0.49 (43%) in r²SCAN+rVV10, 0.33 (29%) in optB88-vdW and 0.29 (25%) in RPBE. In rev-vdW-DF2, all of them were too strong. RPBE's error is mostly that of NH₃ and two alkanes, which it binds too weakly or not at all. In rev-vdW-DF2, 7 differences between them of over 0.2 eV (0.61 on average) were 25% off, and 100% had the right sign. So rev-vdW-DF2 missed our pass mark (0.2 eV and 25%, with differences under 50% off and 85% right in sign). Trends between faces are barely tested. No measured case had a halogen, a precursor or a large ligand, or was on Mo or a compound.", "That check is of clean faces. Among spectators only two values were checked, water's binding among O on Ru and CO's barrier to burning among O on Rh (with 0.44 of a layer, against the measured 0.5), and the mean absolute error was 0.18 eV (20% of the mean size) in rev-vdW-DF2, 0.33 (37%) in r²SCAN+rVV10, 0.18 (21%) in optB88-vdW and 0.27 (30%) in RPBE. These are too few for a pass.", "A lower arrangement may exist. A fragment that is no step's reactant has seldom had such a start.", "Of 161 random states and tops on covered faces, a search twice as long from another seed found one lower by over 0.1 eV for 29 (18%), by 1.12 eV at most, and only a higher one for 25. It found one for 1 of the 2 that had none.", "In 14 random cases with no spin in the narrower cells, VASP's r²SCAN+rVV10 gave the saddles' heights over their two ends within 0.008 eV of this program's on average (1.0% of their mean size), and 0.04 eV at worst."], "search": "The learned potential PET-MAD relaxed 68 starts, and then 32 changes to the lowest. Another learned potential relaxed the lowest again. DFT relaxed 4 of the proposed structures.", "reaction": "2 NH3(g) → NH2NH* + 1.5 H2(g)", "its_energy_eV": {"covered": {"rev-vdW-DF2": 0.54, "r²SCAN+rVV10": 0.63, "optB88-vdW": 0.54, "RPBE": 1.65, "range": "1.11 eV, 132% of their mean size (0.09 eV without RPBE)", "signs": "agree"}, "clean": {"rev-vdW-DF2": -0.35, "r²SCAN+rVV10": -0.35, "optB88-vdW": -0.36, "RPBE": 0.53}}, "rise_from_the_clean_face_eV": {"rev-vdW-DF2": 0.89, "r²SCAN+rVV10": 0.98, "optB88-vdW": 0.9, "RPBE": 1.11, "range": "0.22 eV, 23% of their mean size (0.09 eV without RPBE)", "signs": "agree"}, "in_rev-vdW-DF2": {"bonded": "N to 2 Mo; N to 1 Mo", "bonded_on_the_clean_face": "N to 2 Mo; N to 1 Mo", "bonds_to_the_slab_Å": {"N1–Mo(s)": [2.15, 2.16], "N3–Mo(s)": [2.29]}, "own_bonds_Å": {"N1–H2": 1.03, "N1–N3": 1.45, "N3–H4": 1.03, "N3–H5": 1.03}, "bader_charge_e": -0.46, "bader_charges_e": {"N1": -0.82, "H2": 0.35, "N3": -0.73, "H4": 0.37, "H5": 0.37}, "work_function_eV": {"the_layer_alone": 4.39, "with_it": 4.24}, "wavenumbers_cm-1": "195 202 370 418 490 605 770 904 1063 1199 1329 1552 3218 3269 3300", "to_the_nearest_spectators_Å": ["N1–I(l) 3.33", "N1–I(l) 3.37", "H5–I(l) 3.47"], "structure_Å": "N1 0.00 0.00 1.54; H2 0.22 0.23 2.51; N3 -1.15 -0.89 1.48; H4 -1.94 -0.46 1.98; H5 -0.93 -1.81 1.91; Mo(s) -0.33 1.55 0.08; Mo(s) 1.53 -0.54 0.12; Mo(s) -1.32 -0.89 -0.80; I(l) -1.84 2.58 2.55; I(l) 2.70 -1.79 2.48; I(l) 0.66 -4.79 1.13"}, "run_times": ["a search for a fragment's layers with the learned potential PET-MAD (78 atoms): 1,413 s on 16 vCPUs (AMD EPYC).", "anneals by molecular dynamics, and relaxations with a learned potential, and not DFT (72 atoms): 88 s on one shared H100.", "relaxations with a learned potential, and not DFT, 2 runs (72 to 77 atoms): 1 to 2 s each on one shared H100.", "rev-vdW-DF2 relaxation of a slab in our DFT code, 9 runs (72 to 77 atoms): 96 to 472 s each on 16 vCPUs (AMD EPYC, Intel Xeon).", "rev-vdW-DF2 single point on a slab in our DFT code, with a search for lower electronic states, 3 runs (72 to 77 atoms): 29 to 505 s each on 16 vCPUs (AMD EPYC).", "a search for a fragment's poses with the learned potential PET-MAD (71 atoms): 134 s on 16 vCPUs (AMD EPYC).", "a search for a fragment's poses among spectators with the learned potential PET-MAD (77 atoms): 273 s on 16 vCPUs (AMD EPYC).", "r²SCAN+rVV10 single point on a slab in our DFT code, with a search for lower electronic states, 2 runs (72 to 77 atoms): 238 to 322 s each on 16 vCPUs (AMD EPYC, Intel Xeon).", "optB88-vdW single point on a slab in our DFT code, with a search for lower electronic states, 2 runs (72 to 77 atoms): 55 to 90 s each on 16 vCPUs (AMD EPYC).", "RPBE single point on a slab in our DFT code, with a search for lower electronic states, 2 runs (72 to 77 atoms): 46 to 70 s each on 16 vCPUs (AMD EPYC).", "rev-vdW-DF2 force constants of an adsorbate by finite differences in our DFT code (77 atoms): 1,084 s on 16 vCPUs (Intel Xeon)."]}